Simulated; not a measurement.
{"subject": "3C-SiC with P on 3.7% of the C sites (1.8×10²¹ cm⁻³)", "series": ["Dopants on 3.7% of the C sites of 3C-SiC (1.8×10²¹ cm⁻³)", "P on C in 3C-SiC"], "host": {"name": "3C-SiC", "space_group": "F-43m", "conventional_vectors_ang": {"a": [4.357, 0.0, 0.0], "b": [0.0, 0.0, 4.357], "c": [0.0, -4.357, 0.0]}, "about": "Its lattice was relaxed beforehand in our DFT code, with r²SCAN.", "conduction_edge_at": "X", "valence_edge_at": "Γ"}, "cell": {"about": "One neutral dopant in a periodic cell with the undoped lattice, so the dopants form an ordered array, all of them substitutional, with no pairs, clusters or compensating defects. It doesn't show whether so much can be dissolved, or how much of it would be active in a real sample. In particular, one neutral dopant can't form a negative DX centre by taking another's electron.", "formula": "Si27C26P", "nearest_dopants_apart_ang": 9.2, "vectors_ang": [[0.0, 6.535, 6.535], [6.535, 0.0, 6.535], [6.535, 6.535, 0.0]]}, "structure": {"method": "r²SCAN in VASP 6.6.1 (our patched build), on a k-mesh of 3×3×3, through Γ, with our own optimiser. PBEsol first relaxed 6 starts with no symmetry in a cell of 64 atoms: the dopant on its site, with its neighbours moved out or in, with a bond broken in either of two ways, and shaken. r²SCAN then relaxed the lowest few there, each with the symmetry that it nearly had, and the best once more with no symmetry and a bond stretched. The lowest, and up to three others that might be lower at this concentration, were then relaxed in this cell. A form with less symmetry is taken only if it's lower by about 0.03 eV. In r²SCAN, a dopant whose valence differs from the replaced atom's began with a moment, and unless one is given lost it, or was lower without it. A hybrid's own relaxation, which wasn't run, might trap a carrier that this leaves free.", "site": "C site, beside 4 Si", "point_group": "-43m", "keeps_the_site's_symmetry": true, "dopant's_move_ang": 0.0, "bonds_ang": ["Si 2.127", "Si 2.127", "Si 2.127", "Si 2.127"], "the_replaced_atom's_bonds_ang": ["Si 1.887", "Si 1.887", "Si 1.887", "Si 1.887"], "atoms_near_the_dopant_ang": ["P 0.000 0.000 0.000", "Si -1.228 1.228 1.228", "Si -1.228 -1.228 -1.228", "Si 1.228 1.228 -1.228", "Si 1.228 -1.228 1.228", "C 2.202 2.202 0.006", "C -2.202 -2.202 0.006", "C 2.202 0.006 2.202", "C -0.006 -2.202 2.202", "C -2.202 0.006 -2.202", "C -0.006 2.202 -2.202", "C 0.006 2.202 2.202", "C -2.202 -0.006 2.202", "C -2.202 2.202 -0.006", "C 0.006 -2.202 -2.202", "C 2.202 -0.006 -2.202", "C 2.202 -2.202 -0.006", "Si 1.088 3.278 1.088", "Si -3.278 -1.088 1.088", "Si 1.088 1.088 3.278", "Si -1.088 -1.088 3.278", "Si -3.278 1.088 -1.088", "Si -1.088 3.278 -1.088", "Si 1.088 -1.088 -3.278", "Si 1.088 -3.278 -1.088", "Si 3.278 -1.088 -1.088", "Si 3.278 1.088 1.088", "Si -1.088 -3.278 1.088", "Si -1.088 1.088 -3.278"]}, "lattice_strain": {"method": "r²SCAN in VASP 6.6.1 (our patched build): the doped cell's stress, less the undoped cell's and corrected for the plane waves' cutoff and the forces left on its atoms, over the host's stiffness. This is the strain that would free the cell, to first order, averaged over the dopant's orientations. It includes the free carriers' own effect. The bands below are at the undoped lattice, and the gap's further change is the undoped host's under this strain, in r²SCAN.", "known_error": "Against measured lattices, for 17 dopants in Si, Ge, diamond, GaAs, GaSb and two oxides, the median error in the strain over the dopants' density was 0.25 Å³, or 9%, with every sign right, which passed our check. In those oxides, Nb's in SrTiO₃ was 1% too large, and Sn's in In₂O₃ 37% too small. It has no layered host.", "mean_linear_strain_percent": 0.708, "linear_strain_over_the_dopants'_density_ang3": 3.95, "gap's_further_change_eV": 0.014}, "bands": {"method": "Each method is a self-consistent run in VASP 6.6.1 (our patched build) on the structure above, with a Gaussian smearing of 0.08 eV and no spin–orbit coupling. Our own script unfolds its orbitals by projecting them on the host's Bloch states. A doped cell's band edge is where most of the weight of the host's edge state has gone, so the dopant's own states may lie in the gap beyond it. Where the dopant splits degenerate states, an edge or valley is the mean of those that fold onto one k-point of the cell. Changes are from the same cell with no dopant, and an edge's own shift is against the mean potential at the cores of the host's atoms beyond the dopant's neighbours. A share on an atom is that of the weight within all the atoms' spheres. Carriers count as free where over half of their orbital (or 35%, if that gives a whole number of them) lies on the host's few states nearest the edge, or nearly all on its nearest dozen, and the edge itself holds some. Two filled orbitals that share one such state evenly count as one. The plane waves reach 430 eV, with the PAW files C_GW, P_GW and Si_GW. The undoped host's Fermi surface for that many carriers comes from fine k-meshes of its primitive cell, in the same method, at 0 K, and gives the rigid bands' values. The unfolded band's shift and slope at 2 pairs of k-points then give the values with the dopant, and those with the same carriers in a uniform background in its place. Those points lie away from the array's Bragg planes, on HSE06's surface for the nearest of 0.5, 1, 2 or 3 carriers in the cell. An ordered array also slows an orbital just by mixing in the host's states that it folds nearby, as a random alloy wouldn't. So the slope is divided by that which the same mixture of up to 14 of the nearest would have in the rigid bands. The Fermi level and the edges keep the array's repulsion between those states, except among nearly level ones, whose mean is taken. The optical mass is ne²/ε₀ωp², with ωp unscreened, so a measured plasma edge lies lower by about √ε∞. It has no enhancement by phonons. None of these functionals has the carriers' dynamical screening, which narrows a real doped crystal's gap, and only the hybrid has part of their exchange. The array folds host states near the conduction edge onto each other, and the dopant's self-consistent potential mixes them. The scattering potential is the root-mean-square matrix element between those that first become nearly level, about 0.89 eV from the edge and 0.96 Å⁻¹ apart, times the cell's volume. Where a second band is nearly level at the same wavevector, the mean includes the element with it too, which may be zero by symmetry. In the Born approximation the rate of scattering between them goes as its square. It isn't a mobility, and says nothing of scattering between other states. It's left out where the dopant mixes them strongly with further levels.", "known_error": "The masses missed our check against measured plasma energies: for 10 pairs of host and dopant, HSE06's median error was 32%, and the meta-GGAs' 19 to 34%. In HSE06, Mo in In₂O₃ got no mass, and counts as a miss. P in Ge was within 1%, Sn in In₂O₃ about 10% too light, C in GaAs 45% too heavy, and Nb in SrTiO₃ 65% too light. Two labs' masses for Al in ZnO themselves differ by a factor of 1.8. The rise of the absorption edge, or of the Fermi level over the valence edge, missed our check: for 10 donors in oxides and GaN, HSE06's was always above the measured one, by a median of 0.24 eV, or 82%, and the meta-GGAs' by 0.23 to 0.29 eV. It had the right order in 39 of the 41 pairs of one lab's samples that differ by over 0.05 eV. The gap's narrowing by carriers missed our check: for Si in β-Ga₂O₃ and Zn in GaAs, HSE06 gave only about 12% of that inferred from measurements, and the meta-GGAs about 5%. In our tests on F in ZnO and Al in Si, a cutoff of 620 eV with finer grids moved the meta-GGAs' change of gap, Fermi level and mass by at most 1%. For Al in 54 atoms of Si, a finer k-mesh moved HSE06's by 3%, 1% and under 1%. The array's shape matters. For 147 dopants in two shapes of cell, scaled to one concentration, r²SCAN's change of gap differed by a median of 0.012 eV (28% of it), and for one in ten by over 0.04 eV, or more than its own size. Between two shapes of cell, for 120 donors and acceptors in r²SCAN, the dopant's effect on the Fermi level differed by a median of 0.006 eV (2% of its depth), and for one in ten by over 0.04 eV (9%). Its effect on the mass differed by under 4% of the mass for nine in ten.", "HSE06, a screened hybrid": {"k_mesh": "2×2×2, through Γ", "spin": "It was run without spin.", "outcome": "Each dopant gives 1 free electron to the host's conduction band, or 1.8×10²¹ cm⁻³.", "undoped_gap_eV": 2.224, "gap_change_eV": -0.206, "conduction_edge": {"shift_eV": -0.196, "weight_kept_percent": 99, "on_the_dopant_percent": 3.7}, "valence_edge": {"shift_eV": 0.01, "weight_kept_percent": 95, "on_the_dopant_percent": 7.1}, "free_electrons": {"with_the_dopant": {"fermi_level_above_the_conduction_edge_eV": 0.726, "fermi_level_above_the_valence_edge_eV": 2.744, "optical_mass_in_electron_masses": 0.366, "unscreened_plasma_energy_eV": 2.6}, "undoped_in_a_uniform_background": {"gap_change_eV": -0.076, "fermi_level_above_the_conduction_edge_eV": 0.745, "optical_mass_in_electron_masses": 0.363, "unscreened_plasma_energy_eV": 2.61}, "undoped_with_rigid_bands": {"fermi_level_above_the_conduction_edge_eV": 0.728, "optical_mass_in_electron_masses": 0.37, "unscreened_plasma_energy_eV": 2.58, "states_at_the_fermi_level_per_eV_cm3": 4.2e+21}}, "band_at_the_fermi_surface": {"slope_over_the_undoped_band's": 1.01, "at_each_pair_of_k_points": [1.01, 1.01], "with_only_the_seven_nearest_put_down_to_the_array": 1.01, "with_the_array's_own_slowing": 0.97, "weight_kept_percent": 96, "on_the_dopant_percent": 3.6, "mostly_in_its_shell": "s", "on_the_replaced_atom_when_undoped_percent": 1.2}, "scattering_potential_for_electrons_eV_ang3": 46.0}, "r²SCAN, a meta-GGA": {"k_mesh": "6×6×6, through Γ", "spin": "It was run without spin.", "outcome": "Each dopant gives 1 free electron to the host's conduction band, or 1.8×10²¹ cm⁻³.", "undoped_gap_eV": 1.72, "gap_change_eV": -0.138, "conduction_edge": {"shift_eV": -0.134, "weight_kept_percent": 98, "on_the_dopant_percent": 3.7}, "valence_edge": {"shift_eV": 0.004, "weight_kept_percent": 96, "on_the_dopant_percent": 6.7}, "free_electrons": {"with_the_dopant": {"fermi_level_above_the_conduction_edge_eV": 0.692, "fermi_level_above_the_valence_edge_eV": 2.275, "optical_mass_in_electron_masses": 0.384, "unscreened_plasma_energy_eV": 2.54}, "undoped_in_a_uniform_background": {"gap_change_eV": -0.016, "fermi_level_above_the_conduction_edge_eV": 0.712, "optical_mass_in_electron_masses": 0.379, "unscreened_plasma_energy_eV": 2.55}, "undoped_with_rigid_bands": {"fermi_level_above_the_conduction_edge_eV": 0.711, "optical_mass_in_electron_masses": 0.38, "unscreened_plasma_energy_eV": 2.55, "states_at_the_fermi_level_per_eV_cm3": 4.3e+21}, "rigid_bands'_change_with_spin_orbit_coupling": {"fermi_level's_depth_eV": 0.0, "optical_mass_percent": 0}}, "band_at_the_fermi_surface": {"slope_over_the_undoped_band's": 0.99, "at_each_pair_of_k_points": [0.99, 0.99], "with_only_the_seven_nearest_put_down_to_the_array": 0.99, "with_the_array's_own_slowing": 0.95, "weight_kept_percent": 96, "on_the_dopant_percent": 3.7, "mostly_in_its_shell": "s", "on_the_replaced_atom_when_undoped_percent": 1.1}, "scattering_potential_for_electrons_eV_ang3": 43.0}, "TASK, a meta-GGA made for band gaps": {"k_mesh": "6×6×6, through Γ", "spin": "It was run without spin.", "outcome": "Each dopant gives 1 free electron to the host's conduction band, or 1.8×10²¹ cm⁻³.", "undoped_gap_eV": 1.99, "gap_change_eV": -0.186, "conduction_edge": {"shift_eV": -0.177, "weight_kept_percent": 98, "on_the_dopant_percent": 3.9}, "valence_edge": {"shift_eV": 0.009, "weight_kept_percent": 96, "on_the_dopant_percent": 6.9}, "free_electrons": {"with_the_dopant": {"fermi_level_above_the_conduction_edge_eV": 0.743, "fermi_level_above_the_valence_edge_eV": 2.546, "optical_mass_in_electron_masses": 0.358, "unscreened_plasma_energy_eV": 2.63}, "undoped_in_a_uniform_background": {"gap_change_eV": -0.053, "fermi_level_above_the_conduction_edge_eV": 0.766, "optical_mass_in_electron_masses": 0.353, "unscreened_plasma_energy_eV": 2.64}, "undoped_with_rigid_bands": {"fermi_level_above_the_conduction_edge_eV": 0.761, "optical_mass_in_electron_masses": 0.356, "unscreened_plasma_energy_eV": 2.64, "states_at_the_fermi_level_per_eV_cm3": 4e+21}}, "band_at_the_fermi_surface": {"slope_over_the_undoped_band's": 0.99, "at_each_pair_of_k_points": [0.99, 0.99], "with_only_the_seven_nearest_put_down_to_the_array": 0.99, "with_the_array's_own_slowing": 0.96, "weight_kept_percent": 96, "on_the_dopant_percent": 3.8, "mostly_in_its_shell": "d", "on_the_replaced_atom_when_undoped_percent": 1.1}, "scattering_potential_for_electrons_eV_ang3": 47.0}, "LAK, a meta-GGA made for gaps and bonding": {"k_mesh": "6×6×6, through Γ", "spin": "It was run without spin.", "outcome": "Each dopant gives 1 free electron to the host's conduction band, or 1.8×10²¹ cm⁻³.", "undoped_gap_eV": 2.132, "gap_change_eV": -0.2, "conduction_edge": {"shift_eV": -0.194, "weight_kept_percent": 98, "on_the_dopant_percent": 3.8}, "valence_edge": {"shift_eV": 0.005, "weight_kept_percent": 96, "on_the_dopant_percent": 6.5}, "free_electrons": {"with_the_dopant": {"fermi_level_above_the_conduction_edge_eV": 0.673, "fermi_level_above_the_valence_edge_eV": 2.605, "optical_mass_in_electron_masses": 0.389, "unscreened_plasma_energy_eV": 2.52}, "undoped_in_a_uniform_background": {"gap_change_eV": -0.06, "fermi_level_above_the_conduction_edge_eV": 0.699, "optical_mass_in_electron_masses": 0.384, "unscreened_plasma_energy_eV": 2.54}, "undoped_with_rigid_bands": {"fermi_level_above_the_conduction_edge_eV": 0.694, "optical_mass_in_electron_masses": 0.387, "unscreened_plasma_energy_eV": 2.53, "states_at_the_fermi_level_per_eV_cm3": 4.4e+21}}, "band_at_the_fermi_surface": {"slope_over_the_undoped_band's": 1.0, "at_each_pair_of_k_points": [1.0, 1.0], "with_only_the_seven_nearest_put_down_to_the_array": 0.99, "with_the_array's_own_slowing": 0.94, "weight_kept_percent": 94, "on_the_dopant_percent": 3.8, "mostly_in_its_shell": "s", "on_the_replaced_atom_when_undoped_percent": 1.1}, "scattering_potential_for_electrons_eV_ang3": 52.0}, "agreement": "The methods agree on the number of free carriers. At the undoped lattice the gap narrows in HSE06, r²SCAN, TASK and LAK. Against the rigid bands', the optical mass changes by no more than 8% in HSE06, r²SCAN, TASK and LAK."}, "run_times": ["PBEsol relaxation of a doped cell in VASP, 6 runs (64 atoms): 121 to 259 s each on 8 vCPUs (AMD EPYC, Intel Xeon).", "r²SCAN relaxation of a doped cell in VASP (64 atoms): 550 s on 16 vCPUs (AMD EPYC).", "r²SCAN relaxation of a doped cell in VASP (64 atoms): 1,619 s on 32 vCPUs (AMD EPYC).", "r²SCAN relaxation of a doped cell in VASP (54 atoms): 400 s on 8 vCPUs (AMD EPYC).", "r²SCAN bands of the doped cell in VASP (54 atoms): 467 s on 16 vCPUs (AMD EPYC).", "r²SCAN stress of the doped cell in VASP (54 atoms): 655 s on 16 vCPUs (AMD EPYC).", "r²SCAN stress of the undoped cell in VASP (54 atoms): 946 s on 16 vCPUs (AMD EPYC).", "r²SCAN bands of the undoped cell in VASP (54 atoms): 290 s on 32 vCPUs (AMD EPYC).", "r²SCAN bands of the undoped cell with carriers in a uniform background in VASP (54 atoms): 388 s on 16 vCPUs (AMD EPYC).", "TASK bands of the doped cell in VASP (54 atoms): 378 s on 16 vCPUs (Intel Xeon).", "TASK bands of the undoped cell in VASP (54 atoms): 281 s on 32 vCPUs (AMD EPYC).", "TASK bands of the undoped cell with carriers in a uniform background in VASP (54 atoms): 457 s on 16 vCPUs (AMD EPYC).", "LAK bands of the doped cell in VASP (54 atoms): 413 s on 16 vCPUs (Intel Xeon).", "LAK bands of the undoped cell in VASP (54 atoms): 185 s on 32 vCPUs (AMD EPYC).", "LAK bands of the undoped cell with carriers in a uniform background in VASP (54 atoms): 475 s on 16 vCPUs (AMD EPYC).", "HSE06 bands of the doped cell in VASP (54 atoms): 789 s on 32 vCPUs (Intel Xeon).", "HSE06 bands of the undoped cell in VASP (54 atoms): 995 s on 32 vCPUs (AMD EPYC).", "HSE06 bands of the undoped cell with carriers in a uniform background in VASP (54 atoms): 1,065 s on 32 vCPUs (AMD EPYC)."]}